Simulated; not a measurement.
{"formula": "Zr6In2H", "space_group": "Fm-3m", "property": "orbital make-up of the electronic states", "method": {"name": "r²SCAN, with Löwdin's projections of the states", "program": "our DFT code", "known_error": "In our tests on 61 crystals, our DFT code and VASP agreed within 0.05 eV on a centre and 1 point on a share nine times in ten, but another choice of orbitals often changes a share by 10 to 60% of itself, and typically moves a centre by 0.1 eV, or by 0.3 for an early metal's d and 0.7 for a metal's p."}, "notes": ["Our DFT code projects the states on free atoms' orbitals, made orthogonal by Löwdin's method, and our own script averages over energy, so counts and shares are approximate.", "A shell's centre is the mean energy of the middle 80% of its filled states, over all its element's atoms, and its marks are the means around their 10% and 90% points. Its count includes its share of the bonds, so a formally empty shell has one too.", "Energies are from the Fermi level, and states are counted down to −12 eV, or −17 for Zr 4d, In 5s and In 5p. A shell may have gaps between its marks, so its centre is a mean and needn't be a level. Weight in a distant band can pull a mark far out, and the centre too.", "Densities of states are of both spins, and are converged to about 5%, except beside narrow peaks and in dips. Those at the Fermi level are averaged over about 0.1 eV, so beside a steep edge they take in its tail.", "The rest of the states lies in shells that aren't named, such as most elements' outer s, or in no orbital, as between the atoms. Most metals' empty p shells aren't projected on, so their neighbours' counts and shares take in part of that weight.", "These states are calculated without spin–orbit coupling, which would split In 5p."], "values": {"filled_shells": {"Zr 4d": {"electrons_per_atom": 3.1, "centre_eV": -1.5, "lower_mark_eV": -4.4, "upper_mark_eV": -0.4}, "In 5s": {"electrons_per_atom": 1.1, "centre_eV": -6.28, "lower_mark_eV": -7.2, "upper_mark_eV": -4.9}, "In 5p": {"electrons_per_atom": 2.5, "centre_eV": -2.34, "lower_mark_eV": -3.8, "upper_mark_eV": -1.0}, "H 1s": {"electrons_per_atom": 1.1, "centre_eV": -6.41, "lower_mark_eV": -7.3, "upper_mark_eV": -2.6}}, "states_at_the_fermi_level_per_eV_per_atom": 0.43, "mean_states_per_eV_per_atom_in_ranges_from_the_fermi_level": {"−1.5 to 0 eV": 0.83, "−0.3 to 0 eV": 0.5, "0 to 0.3 eV": 0.66, "0 to 1.5 eV": 0.71}, "shares_at_the_fermi_level_percent": {"Zr 4d": 84, "In 5p": 10, "In 5s": 1, "the rest": 5}, "states_at_the_fermi_level_per_eV_per_atom_of_its_element": {"Zr 4d": 0.54, "In 5s": 0.012, "In 5p": 0.19, "H 1s": 0.003}}, "structure": {"cell": {"a": 8.958}, "sites": [["Zr", "24e", 0.2505, 0, 0], ["In", "8c", 0.25, 0.25, 0.25], ["H", "4a", 0, 0, 0]], "relaxed_in": "r²SCAN", "starting_structure": "a calculated one from the Alexandria database"}, "ground_state": {"method": "r²SCAN", "program": "our DFT code", "energy_above_hull_meV_per_atom": 0, "magnetic_order": "none"}, "notes_on_the_results": {"notes": ["Within 1.5 eV of the Fermi level the density of states, per eV and atom and averaged over about 0.1 eV, is highest (1.52) at +0.45 eV. It stays above half of that from +0.18 to +0.83 eV. Within 1.5 eV of the Fermi level it is lowest (0.13) at +1.25 eV."]}, "run_times": {"this_property": ["Our DFT code, r²SCAN single point with density of states (9 atoms, 7×7×7 k-mesh, 13×13×13 k-mesh for the density of states): 48 s on 4 vCPUs (Intel Xeon)."]}}